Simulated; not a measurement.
{"title": "BH₃(g) → BH₂* + H*, at the two atoms of one dimer (bare Si and bare Si) on Si₀.₅Ge₀.₅(001)-2×1, strained to the lattice of Si (−2.0%)", "sort": "dissociative adsorption", "process": "epitaxy on Si₀.₅Ge₀.₅ from the vapour, or its doping, pretreatment or contamination", "equation": "BH₃(g) → BH₂* + H*", "surface": "Si₀.₅Ge₀.₅(001)-2×1, strained to the lattice of Si (−2.0%): rows of dimers, eight to a cell. It is clean. The site is the two atoms of one dimer (Si and Si), which are bare. In the equation, * marks a group on the surface.", "molecules": ["borane"], "series": [{"series": "dissociative adsorption, as the crystal changes (reaction: BH₃(g) → BH₂* + H*; face: (001)-2×1; cover of the other sites: none; strain: that of growth on Si; at the two atoms of one dimer (bare Si and bare Si))", "what_changes": "the crystal", "here": "Si₀.₅Ge₀.₅"}, {"series": "dissociative adsorption, as the reaction changes (crystal: Si₀.₅Ge₀.₅; face: (001)-2×1; cover of the other sites: none; strain: that of growth on Si; at the two atoms of one dimer (bare Si and bare Si))", "what_changes": "the reaction", "here": "BH₃(g) → BH₂* + H*"}, {"series": "dissociative adsorption, as the site's atoms change (reaction: BH₃(g) → BH₂* + H*; crystal: Si₀.₅Ge₀.₅; face: (001)-2×1; cover of the other sites: none; site: the two atoms of one dimer; strain: that of growth on Si)", "what_changes": "the site's atoms", "here": "at the two atoms of one dimer (bare Si and bare Si)"}, {"series": "dissociative adsorption, as the strain changes (reaction: BH₃(g) → BH₂* + H*; crystal: Si₀.₅Ge₀.₅; face: (001)-2×1; cover of the other sites: none; at the two atoms of one dimer (bare Si and bare Si))", "what_changes": "the strain", "here": "that of growth on Si"}], "method": {"slab": "The slab has 7 atomic layers, and was built, before its strain, at the weighted mean of the r²SCAN+rVV10 lattice constants of Si and Ge. Its atoms are in one fixed random arrangement, apart from the site's, and other arrangements would give other values. Its lowest two layers are held, as is the underside's ending of H. The top's reconstruction and cover were chosen, and weren't tested against others. For this record DFT relaxed all but the 64 held atoms of the slab's 144 (Ge₅₅Si₅₇H₃₂), in a periodic cell of 15.37 by 15.37 Å at 90° (2.36 nm²) that is 25 Å high.", "dft": "Plane-wave PAW DFT in our DFT code, with a cutoff of 510 eV (around which the plane waves fade out), the single k-point (0.25, 0.25), Gaussian smearing of 0.02 eV and a dipole correction. Each gas is one molecule in a box, at the same cutoff. Structures were converged on r²SCAN+rVV10's own forces, to 0.03 eV/Å unless a doubt says otherwise, by our optimiser, in which a learned potential only chooses the next point. Each energy is then a single point with a search for lower electronic states, magnetic ones included. The values in HSE06-D3(BJ), rev-vdW-DF2 and RPBE are such single points on r²SCAN+rVV10's structures, and not those methods' own minima or saddles. RPBE has no dispersion term, so can put a state that dispersion binds, as it does a large adsorbed molecule, far too high.", "search": "Paths were searched with the potential PET-MAD (PET-MAD-S 1.6, learned from r²SCAN without spin), with D3(BJ) added. From 2 choices of reacting atoms it relaxed 216 poses with the bonds half made, tried to climb from 26 of them to saddles, and drove the bonds from 20 other starts, and found 19 paths, repeats included. Some of those tries were on this slab with its other bare atoms of group IV capped by H, since the potential can let them catch the fragments. A saddle from there was only a first guess on the bare slab. 3 of the lowest paths were then tried in DFT. The record gives one that runs downhill from the gas if there is one, and otherwise the lowest, preferring those without side reactions. Each saddle has a negative curvature in DFT, and was followed down on both sides. A lower path, or another reaction altogether, may exist. Any barrier between the gas and the path's start wasn't searched for in DFT.", "zero_point_terms": "They are harmonic, from the vibrations of 10 atoms at and around the reacting bonds, with all the others held. Each is for r²SCAN+rVV10's own states, and needn't suit a method whose value is between others.", "warnings": "The optimiser's points go through the program's interface for dynamics, which can warn of a trajectory's energy whenever the search jumps to an unrelated structure. A real change of electronic state at a given structure shows against its single point, and is then listed as a doubt."}, "known_errors": ["This sort of step missed our check against measurements. Against 3 measured activation energies of hydrides' and HCl's sticking on Si(001) and Ge(001), with zero-point terms added and the lowest of our mechanisms for each, r²SCAN+rVV10 was off by 0.33 eV on average (98% of their mean size), and too low in each. On the same structures the error was 0.26 eV (77%) in HSE06-D3(BJ), 0.21 eV (62%) in rev-vdW-DF2, 0.19 eV (57%) in RPBE. An apparent activation energy of sticking is only a rough measure of the saddle's energy from the gas.", "In 94 random steps of this kind, a second search with two to four times the tries found a path more than 0.1 eV lower, or one with no barrier, in 6, where barriers averaged 1.0 eV. Six slower ones hadn't ended, and neither search can find a mechanism that wasn't among its routes.", "On our structures, mostly of non-metals, VASP's single points repeated 133 of r²SCAN+rVV10's barriers to 0.008 eV on average (1% of their mean size), and 159 reaction energies to 0.012 eV (1%). A finer k-mesh moved such values by under 0.01 eV on average (under 1%), and by 0.17 eV at most.", "Energies are electronic ones, extrapolated to no smearing, with no zero-point, thermal or entropy terms and no spin–orbit coupling. They hold for this slab and coverage, and the slab's size wasn't varied for this case."], "doubts": ["Some of these results are doubtful; see the notes after them."], "reacting_bonds": {"site_and_mechanism": "BH₂ goes to a surface Si atom and H to the other", "bonds_to_form": ["B145–Si11", "H146–Si12"], "bonds_to_break": ["B145–H146"]}, "outcome": "One saddle was found on the path.", "values": [{"quantity": "barrier", "definition": "The energy of the saddle less that of the path's start.", "eV": {"r²SCAN+rVV10": 0.09, "HSE06-D3(BJ)": 0.09, "rev-vdW-DF2": 0.09, "RPBE": 0.1}, "agreement": "The slab's 3 methods with dispersion span 0.00 eV.", "zero_point_term_to_add_eV": {"r²SCAN+rVV10": -0.05}}, {"quantity": "saddle's energy from the gas", "definition": "The energy of the saddle less that of the reactants apart. It's negative where the saddle lies below the gas's level.", "eV": {"r²SCAN+rVV10": -2.04, "HSE06-D3(BJ)": -1.98, "rev-vdW-DF2": -1.76, "RPBE": -1.44}, "agreement": "The slab's 3 methods with dispersion agree on the sign, and span 0.28 eV, or 14% of r²SCAN+rVV10's value. RPBE, without dispersion, has the same sign as r²SCAN+rVV10.", "zero_point_term_to_add_eV": {"r²SCAN+rVV10": 0.05}}, {"quantity": "reverse barrier", "definition": "The energy of the saddle less that of the path's end.", "eV": {"r²SCAN+rVV10": 0.03, "HSE06-D3(BJ)": 0.01, "rev-vdW-DF2": 0.04, "RPBE": 0.05}, "agreement": "The slab's 3 methods with dispersion span 0.03 eV.", "zero_point_term_to_add_eV": {"r²SCAN+rVV10": -0.01}}, {"quantity": "adsorption energy", "definition": "The energy of the path's start less that of the reactants apart. It's negative where the gas binds. In that state Si11–B145 formed already, though none of the step's bonds has parted. Only places near the reacting sites were searched.", "eV": {"r²SCAN+rVV10": -2.12, "HSE06-D3(BJ)": -2.07, "rev-vdW-DF2": -1.86, "RPBE": -1.55}, "agreement": "The slab's 3 methods with dispersion agree on the sign, and span 0.26 eV, or 12% of r²SCAN+rVV10's value. RPBE, without dispersion, has the same sign as r²SCAN+rVV10.", "zero_point_term_to_add_eV": {"r²SCAN+rVV10": 0.1}}, {"quantity": "reaction energy", "definition": "The energy of the path's end less that of the reactants apart. It's negative where the step releases energy. The product is the minimum in which this path ends, and may not be the lowest.", "eV": {"r²SCAN+rVV10": -2.07, "HSE06-D3(BJ)": -1.99, "rev-vdW-DF2": -1.81, "RPBE": -1.49}, "agreement": "The slab's 3 methods with dispersion agree on the sign, and span 0.26 eV, or 13% of r²SCAN+rVV10's value. RPBE, without dispersion, has the same sign as r²SCAN+rVV10.", "zero_point_term_to_add_eV": {"r²SCAN+rVV10": 0.07}}, {"quantity": "reaction energy to the lowest product found", "definition": "The same equation's energy, to the lowest product of a separate search over sites and conformers, which was built by rule and relaxed by DFT. No path to that product was calculated. This case's series take this value. Its route or site, before it relaxed: BH₂ goes to a surface Si atom and H to the other. In it Si11 is bonded to B145, Si12, Ge23 and Si27; Si12 is bonded to H146, Ge28, Ge24 and Si11; B145 is bonded to H148, H147, Si11, Si27 and Si15; H146 is bonded to Si12.", "eV": {"r²SCAN+rVV10": -2.48, "HSE06-D3(BJ)": -2.35, "rev-vdW-DF2": -2.18, "RPBE": -1.79}, "agreement": "The slab's 3 methods with dispersion agree on the sign, and span 0.30 eV, or 12% of r²SCAN+rVV10's value. RPBE, without dispersion, has the same sign as r²SCAN+rVV10."}], "notes": ["Some of this surface's bare mixed dimers have Si up, as a row's tilts were started alternating. ", "No rate is given, since the barrier or the vibrations that were calculated don't support one.", "HSE06-D3(BJ)'s values are less sure, since the program warned of the surface before the step, the path's start, the saddle and the path's end (dispersion reference change)."], "states": {"about": "All of these are r²SCAN+rVV10's, unless a key names another method. An atom's number is its place in the cell, and a bonded neighbour is any atom within about 1.3 times the sum of the covalent radii, which at a saddle can be a mere contact. Energies count from the surface before the step, with any arriving gas far away. An imaginary wavenumber is from DFT's curvature along a direction that the optimiser's model gave, so its size is a lower limit. Stiff vibrations are the harmonic ones above 1300 cm⁻¹, of the atoms around the reacting bonds alone. Bader's charges are left out where their basins were doubtful, and on a slab with covalent bonds between like atoms, where their signs can mislead. Löwdin's are on another scale, and are too positive by the electrons that their orbitals miss, as their mean shows. A slab's gap and edges are those of the whole thin slab at its k-points, surface states and underside included, so they aren't the material's own. Those points omit Γ, so they can overstate even the slab's gap, and serve only to compare states. Where a molecule has no bound empty level, its LUMO is a state of its box. The dipole is the whole cell's, and is positive where its positive end is on top.", "in_order": [{"state": "the surface before the step", "is": "a minimum", "bonded_neighbours_Å": {"Si11": "Si12 2.34, Si27 2.38, Ge23 2.42", "Si12": "Si11 2.34, Ge24 2.35, Ge28 2.36"}, "loewdin_charges_e": {"Si11": -0.1, "Si12": 0.27, "mean of all atoms": 0.04}, "gap_eV": {"r²SCAN+rVV10": 0.78, "HSE06-D3(BJ)": 1.16}, "band_edges_from_the_vacuum_eV": {"r²SCAN+rVV10": {"highest_filled": -5.28, "lowest_empty": -4.5}, "HSE06-D3(BJ)": {"highest_filled": -5.42, "lowest_empty": -4.26}}, "dipole_e_Å": -0.24}, {"state": "the arriving gas", "is": "a molecule of BH₃", "lengths_Å": {"B145–H146": 1.19}, "stiff_vibrations_per_cm": [2560, 2691, 2692], "bonded_neighbours_Å": {"B145": "H147 1.19, H148 1.19, H146 1.19", "H146": "B145 1.19"}, "loewdin_charges_e": {"B145": 0.02, "H146": 0.06, "mean of all atoms": 0.05}, "homo_lumo_gap_eV": {"r²SCAN+rVV10": 6.27, "HSE06-D3(BJ)": 7.17}}, {"state": "the path's start", "is": "a minimum", "energy_eV": -2.12, "lengths_Å": {"B145–Si11": 2.03, "H146–Si12": 1.61, "B145–H146": 1.41}, "stiff_vibrations_per_cm": [1343, 1700, 2526, 2620], "bonded_neighbours_Å": {"Si11": "B145 2.03, Si27 2.33, Si12 2.36, Ge23 2.37", "Si12": "H146 1.61, B145 2.27, Si11 2.36, Ge24 2.37, Ge28 2.37", "B145": "H147 1.20, H148 1.20, H146 1.41, Si11 2.03, Si12 2.27", "H146": "B145 1.41, Si12 1.61"}, "loewdin_charges_e": {"Si11": 0.17, "Si12": 0.34, "B145": -0.48, "H146": 0.09, "mean of all atoms": 0.04}, "gap_eV": {"r²SCAN+rVV10": 0.81, "HSE06-D3(BJ)": 1.2}, "dipole_e_Å": -0.29, "other_bonds_since_the_reactants": "Si12–B145 formed"}, {"state": "the saddle", "is": "a saddle", "energy_eV": -2.04, "lengths_Å": {"B145–Si11": 1.97, "H146–Si12": 1.52, "B145–H146": 1.93}, "angles_deg": {"H146–B145–Si11": 103, "B145–H146–Si12": 90}, "imaginary_wavenumber_per_cm": 283, "stiff_vibrations_per_cm": [2021, 2555, 2654], "bonded_neighbours_Å": {"Si11": "B145 1.97, Si27 2.33, Si12 2.42, Ge23 2.37", "Si12": "H146 1.52, Ge24 2.37, Ge28 2.38, Si11 2.42, B145 2.47", "B145": "H147 1.19, H148 1.19, Si11 1.97, Si12 2.47", "H146": "Si12 1.52"}, "loewdin_charges_e": {"Si11": 0.21, "Si12": 0.26, "B145": -0.35, "H146": 0.02, "mean of all atoms": 0.04}, "gap_eV": {"r²SCAN+rVV10": 0.8, "HSE06-D3(BJ)": 1.19}, "dipole_e_Å": -0.27}, {"state": "the path's end", "is": "a minimum", "energy_eV": -2.07, "lengths_Å": {"B145–Si11": 1.94, "H146–Si12": 1.5, "B145–H146": 2.52}, "stiff_vibrations_per_cm": [2131, 2566, 2660], "bonded_neighbours_Å": {"Si11": "B145 1.94, Si27 2.34, Si12 2.46, Ge23 2.38", "Si12": "H146 1.50, Ge24 2.38, Ge28 2.38, Si11 2.46", "B145": "H148 1.19, H147 1.19, Si11 1.94", "H146": "Si12 1.50"}, "loewdin_charges_e": {"Si11": 0.23, "Si12": 0.23, "B145": -0.28, "H146": -0.02, "mean of all atoms": 0.04}, "gap_eV": {"r²SCAN+rVV10": 0.8, "HSE06-D3(BJ)": 1.19}, "dipole_e_Å": -0.26}]}, "structures": {"about": "Positions in Å of the reacting groups and the atoms that hold them, with the vacuum along +z. The slab is periodic in its plane, so two bonded atoms may be printed a cell apart. The minima and saddles are r²SCAN+rVV10's.", "the path's start": "Si11 8.43 7.78 15.33; Si12 10.77 7.73 15.05; Ge23 7.80 5.83 14.14; Ge24 11.46 5.65 14.16; Si27 7.84 9.63 14.03; Ge28 11.46 9.76 14.03; B145 9.59 7.82 16.99; H146 10.96 7.81 16.65; H147 9.58 6.79 17.61; H148 9.59 8.87 17.56", "the saddle": "Si11 8.44 7.79 15.31; Si12 10.85 7.74 15.17; Ge23 7.80 5.82 14.13; Ge24 11.45 5.68 14.16; Si27 7.85 9.64 14.02; Ge28 11.45 9.73 14.03; B145 9.29 7.82 17.08; H146 11.17 7.81 16.66; H147 9.43 6.80 17.67; H148 9.45 8.88 17.62", "the path's end": "Si11 8.44 7.79 15.31; Si12 10.89 7.74 15.26; Ge23 7.81 5.83 14.13; Ge24 11.45 5.70 14.16; Si27 7.85 9.64 14.01; Ge28 11.44 9.70 14.03; B145 8.97 7.83 17.18; H146 11.43 7.81 16.66; H147 9.16 6.80 17.75; H148 9.19 8.88 17.71"}, "notes_on_the_results": {"doubts": ["The program warned of the lowest product in HSE06-D3(BJ) (dispersion reference change)."]}, "run_times": ["relaxations with the learned potential PET-MAD and D3(BJ) (144 atoms): 28 s on 8 vCPUs (Intel Xeon).", "r²SCAN+rVV10 relaxation in our DFT code, with the learned potential PET-MAD choosing the steps, 13 runs (144 to 148 atoms): 52 to 284 s each on 16 vCPUs (AMD EPYC, Intel Xeon).", "r²SCAN+rVV10 single point in our DFT code, with a search for lower electronic states, 16 runs (144 to 148 atoms): 165 to 864 s each on 16 vCPUs (AMD EPYC, Intel Xeon).", "search for the step's paths with the learned potential PET-MAD and D3(BJ), 2 runs (148 to 162 atoms): 1,667 to 3,679 s each on 16 vCPUs (AMD EPYC).", "r²SCAN+rVV10 relaxation of a molecule in our DFT code, with the learned potential PET-MAD choosing the steps (4 atoms): 18 s on 8 vCPUs (AMD EPYC).", "r²SCAN+rVV10 single point of a molecule in our DFT code, with a search for lower electronic states (4 atoms): 20 s on 8 vCPUs (AMD EPYC).", "r²SCAN+rVV10 search for saddles and their ends in our DFT code, with the learned potential PET-MAD choosing the steps (148 atoms): 753 s on 16 vCPUs (AMD EPYC).", "search for the lowest product with the learned potential PET-MAD and D3(BJ) (148 atoms): 236 s on 16 vCPUs (Intel Xeon).", "rev-vdW-DF2 single point in our DFT code, with a search for lower electronic states, 2 runs (144 to 148 atoms): 84 to 124 s each on 16 vCPUs (AMD EPYC).", "RPBE single point in our DFT code, with a search for lower electronic states, 2 runs (144 to 148 atoms): 75 to 142 s each on 16 vCPUs (AMD EPYC, Intel Xeon).", "HSE06-D3(BJ) single point in our DFT code, with a search for lower electronic states (148 atoms): 40 s on one H100.", "rev-vdW-DF2 single point of a molecule in our DFT code, with a search for lower electronic states (4 atoms): 9 s on 8 vCPUs (AMD EPYC).", "RPBE single point of a molecule in our DFT code, with a search for lower electronic states (4 atoms): 6 s on 8 vCPUs (AMD EPYC).", "HSE06-D3(BJ) single point of a molecule in our DFT code, with a search for lower electronic states (4 atoms): 12 s on 8 vCPUs (AMD EPYC).", "HSE06-D3(BJ) single point in our DFT code, with a search for lower electronic states (144 atoms): 29 s on one H200.", "rev-vdW-DF2 single points on 3 structures in our DFT code, with a search for lower electronic states (148 atoms): 274 s on 16 vCPUs (AMD EPYC).", "RPBE single points on 3 structures in our DFT code, with a search for lower electronic states (148 atoms): 243 s on 16 vCPUs (AMD EPYC).", "HSE06-D3(BJ) single points on 3 structures in our DFT code, with a search for lower electronic states (148 atoms): 97 s on one H200.", "r²SCAN+rVV10 force constants by finite differences in our DFT code, 4 runs (144 to 148 atoms): 544 to 843 s each on 16 vCPUs (AMD EPYC).", "r²SCAN+rVV10 force constants by finite differences in our DFT code (4 atoms): 39 s on 8 vCPUs (AMD EPYC)."]}